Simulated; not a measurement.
{"formula": "CuPtCl5", "space_group": "C2/c", "property": "optical response and colour of a metal", "method": {"name": "r²SCAN+U+rVV10 (U = 3 eV on Cu)", "program": "dft", "known_error": "In our tests on 21 metals, its reflectance near 633 nm missed the measured one by 4 percentage points in the median, but by 19 to 28 in copper, TiN and AuAl₂, and in an earlier test by 38 in VN."}, "notes": ["The spectrum is that of independent particles, without local fields or spin–orbit coupling. The free electrons' damping isn't calculated, but taken as 0.1 eV. The transitions between bands are smeared by 0.1 eV, and their lifetimes, which would smooth peaks and dips, are left out.", "A reflectance is a flat surface's at normal incidence, and the colour is that of its mirror reflection in daylight. They and ε are means over polarisations. The film is free-standing and has that mean ε, and the sunlight is AM1.5G. The sphere is far smaller than the wavelength, and a value for a range is a mean over photon energy.", "The remaining notes are on the crystal's structure and ground state.", "The ground state's two gaps alone don't show whether spin–orbit coupling has inverted the bands."], "caution": "The crystal's structure or ground state is in some doubt; see the notes after the results.", "values": {"unscreened_plasma_energy_of_free_electrons_eV": null, "polarisation_of_plasmon_and_onset": "none, as they are those of the mean ε", "lowest_plasmon_eV": null, "interband_onset_eV": null, "reflectance_percent": {"450 nm": 24, "550 nm": 28, "633 nm": 27, "650 nm": 27}, "permittivity_at_633_nm": {"ε1": 6.3, "ε2": 5.3}, "interband_ε2": {"0.5 eV": 6.2, "0.75 eV": 5.7, "1 eV": 3.9, "1.25 eV": 3.3, "1.5 eV": 4.4, "2 eV": 5.3, "3 eV": 5.3, "5 eV": 1.6}, "colour_CIELAB": {"L*": 59, "a*": -3, "b*": 5, "C*": 6}, "sunlight_absorbed_by_an_opaque_piece_percent": 74, "daylight_through_a_10_nm_film_percent": 54, "width_of_hyperbolic_range_eV": 0.0, "absorption_of_a_small_sphere_in_water_um2_per_um3": {"400 to 700 nm": 15, "700 to 1350 nm": 4.8}, "mean_interband_ε2_from_800_to_2500_nm": 4.6}, "structure": {"cell": {"a": 8.931, "b": 9.249, "c": 8.943, "beta": 118.66}, "sites": [["Cu", "4e", 0, 0.368, 0.25], ["Pt", "4a", 0, 0, 0], ["Cl", "4e", 0, 0.9113, 0.25], ["Cl", "8f", 0.0486, 0.2472, 0.485], ["Cl", "8f", 0.2071, 0.4544, 0.8474]], "relaxed_in": "r²SCAN+U+rVV10 (U = 3 eV on Cu)", "starting_structure": "a calculated one from the Alexandria database"}, "ground_state": {"method": "r²SCAN+U+rVV10", "program": "dft", "energy_above_hull_meV_per_atom": 66, "magnetic_order": "none"}, "notes_on_the_results": {"notes": ["In this method it is a semimetal, whose few free carriers depend on how the Fermi level is smeared. Their plasma energy comes out about 0.4 eV (0.6 along c, 0.3 perpendicular to the bc plane and 0.2 along b), which is too rough to count as a value, and the plasmon gets none either.", "Up to 8 eV, the mean ε₂ of the transitions between bands has local peaks of 6.9 at 2.3 eV and 3.5 at 5.5 eV. It is already over 1 at 0.3 eV, the lowest energy that is looked at, so no onset is given.", "At 633 nm, depending on the polarisation, the reflectance runs from 24 to 29%, a contrast of 5 points.", "Between 0.5 and 5 eV, a small sphere of it in water absorbs with its most prominent peak at 4.08 eV, where its cross-section for each volume is 46 μm² per μm³ and ε is −0.95 + 3.1i for the polarisation that absorbs most. The sphere's plasmon needs ε₁ near −3.5 and a small ε₂.", "From 3.92 eV to 4.44 eV, ε₁ is negative for one polarisation and positive for another, and that is the widest of several such stretches. But to count as hyperbolic it has to be larger in size than ε₂ in both, and no such range is 0.05 eV wide. Within that stretch it comes nearest at 4.12 eV, where ε is −0.94 + 2.8i at 3° from c and 3.2 + 1.7i along b.", "The remaining notes are on the crystal's structure and ground state.", "The crystal comes out as a metal with its U, which suits insulators: a U favours moments, and an order of charges or orbitals that would open a gap can be missed."]}, "run_times": {"this_property": ["r²SCAN+U+rVV10 single point with independent-particle optics (14 atoms, 288 k-points, 72-point k-mesh for the optics, 174 bands, k·p interpolation between the k-points): 93 s on 16 vCPUs (Intel Xeon)."]}}